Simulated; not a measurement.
{"material": "amorphous Sb₄₁Te₃₂Se₂₇", "family": "selector and phase-change alloys", "design": {"base": "Sb", "second": "Te", "second_percent": 32, "third": "Se", "third_percent": 27, "fourth": null, "fourth_percent": 0}, "nominal_atomic_percent": {"Sb": 41.0, "Se": 27.0, "Te": 32.0}, "method": "One cell of this glass, which learned potentials quenched from the melt and DFT then relaxed. One cell's values scatter about the glass's. The melts were cooled under a load, which was chosen to bring six trial glasses near their measured densities. So fast a quench leaves more disorder than a real glass has, and the composition may really crystallise or unmix. VASP then calculated the cells in r²SCAN+rVV10 at one k-point, without spin. A cell counts as relaxed if no force is over 0.15 eV/Å. A learned potential proposes how the ions follow a strain or a field, and directions in which it slides are pinned. That can leave one cell's modulus a fifth too high. The moduli are Voigt's averages, an upper bound. Neighbours are counted within 0.4 Å of the sum of their covalent radii but not across four-membered rings, and their means are over the atoms. The mean bond length averages each kind of bond's median. The formation energy is from the elements' crystals and molecules, whose runs had their own cutoff and k-meshes, with no correction. The electrons' responses are plain r²SCAN's. The spectrum is of independent electrons on a finer mesh, with the empty bands raised by HSE06's shift. Tauc's line is fitted where α is 100,000 to 400,000 per cm. The index is at 1550 nm, from that spectrum alone. The index leaves out the defects' absorption, below the Tauc gap or under 0.25 eV in r²SCAN. A nearly gapless cell's index can be a fifth from the others'.", "check_against_measurements": {"summary": "Against measurements on chalcogenide films and glasses, this method's mean error, and its root-mean-square error in a change, were: density 3% low and 4% (32 cases, and 1 with no value); Young's modulus 14% low and 20% (32 cases); index 7% high and 11% (18 cases); dielectric constant κ 4% high and 24% (8 cases, and 2 with no value); Tauc gap 22% low and 29% (27 cases). Over amorphous materials of all sorts, they were 1% high and 2% for 50 bond lengths, and 1% high and 13% for 53 coordination numbers. Between like materials the Tauc gap did no better than predicting no change. There were too few cases to judge dielectric constant κ. No formation energy or thermal conductivity was compared.", "properties": {"density": {"bar": "met", "least_change_taken_as_resolved": "10%"}, "Young's modulus": {"bar": "missed, with an error in a change of 20%, against a bar of 13% and 44% for predicting no change", "least_change_taken_as_resolved": "22%"}, "refractive index": {"bar": "missed, with an error in a change of 11%, against a bar of 3.5% and 22% for predicting no change", "least_change_taken_as_resolved": "13%"}, "mean bond length": {"bar": "missed, with an error in a change of 2.7% among films, against a bar of 2% and 22% for predicting no change", "least_change_taken_as_resolved": "4%"}, "mean coordination number": {"bar": "missed, with an error in a change of 13% (15% among films), against a bar of 10% and 69% for predicting no change", "least_change_taken_as_resolved": "17%"}}, "failed": {"Tauc gap, between like materials": "an error in a change of 29%, against a bar of 9% and 24% for predicting no change"}}, "atoms_in_the_cell": {"Sb": 42, "Se": 28, "Te": 33}, "density_g_per_cm3": 5.607, "youngs_modulus_gpa": 18.935, "mean_coordination": 2.563, "mean_bond_length_angstrom": 2.771, "formation_energy_ev_per_atom": -0.075, "bulk_modulus_gpa": 17.89, "shear_modulus_gpa": 7.153, "failures": [], "structure_from_the_learned_potential": {"cubic_cell_side_angstrom": 14.87, "positions_angstrom": {"Sb": [[1.082, 9.86, 11.888], [5.407, 0.281, 2.35], [9.467, 6.888, 13.446], [7.615, 9.411, 14.505], [6.7, 1.11, 9.513], [7.955, 14.068, 0.051], [11.553, 1.635, 0.491], [1.211, 12.531, 8.0], [4.469, 11.657, 13.445], [3.962, 3.013, 12.652], [4.29, 4.561, 2.432], [13.76, 14.561, 5.611], [7.635, 7.401, 3.644], [5.555, 3.802, 9.167], [8.048, 2.909, 12.834], [1.129, 1.507, 1.721], [0.948, 9.827, 4.356], [8.023, 8.322, 8.243], [10.225, 0.227, 7.596], [14.378, 1.735, 9.276], [7.118, 12.394, 7.463], [1.276, 12.382, 1.019], [4.086, 7.3, 13.53], [12.267, 11.435, 3.337], [10.094, 5.337, 9.364], [12.0, 10.828, 11.384], [0.12, 2.908, 12.609], [4.241, 9.444, 2.3], [10.858, 11.097, 6.944], [8.392, 4.482, 1.731], [4.074, 6.812, 5.906], [3.951, 9.368, 9.115], [10.488, 12.595, 14.825], [9.886, 3.703, 5.602], [0.681, 6.262, 0.389], [12.933, 8.001, 14.32], [4.512, 0.455, 6.458], [13.059, 5.392, 7.008], [7.728, 14.564, 3.945], [0.059, 13.735, 12.501], [1.756, 5.187, 8.228], [12.237, 4.71, 2.119]], "Se": [[5.89, 8.929, 12.546], [9.718, 0.838, 13.503], [8.928, 10.817, 12.645], [12.829, 2.378, 11.288], [2.811, 11.633, 3.029], [14.356, 0.872, 14.186], [11.617, 7.53, 12.114], [4.769, 14.296, 8.823], [13.739, 4.675, 14.112], [1.248, 0.358, 10.755], [0.663, 14.132, 2.911], [10.007, 11.106, 2.045], [11.981, 14.145, 1.453], [11.73, 3.075, 7.431], [14.243, 6.261, 2.617], [8.607, 5.342, 7.244], [14.255, 10.048, 2.23], [14.401, 11.996, 5.938], [11.275, 5.616, 4.415], [5.17, 7.048, 8.322], [9.339, 12.913, 8.841], [2.48, 4.315, 0.526], [10.005, 4.379, 13.946], [8.208, 6.801, 10.462], [3.244, 3.08, 10.163], [2.835, 11.577, 11.05], [7.144, 4.904, 4.216], [8.508, 10.729, 5.92]], "Te": [[6.157, 7.047, 1.227], [2.636, 9.717, 14.716], [0.493, 4.155, 5.932], [1.691, 0.283, 6.898], [5.418, 13.013, 4.413], [13.864, 8.367, 5.998], [10.932, 14.106, 5.053], [11.41, 9.141, 4.794], [3.137, 14.073, 14.436], [9.683, 2.124, 2.624], [9.368, 2.738, 10.308], [2.337, 7.473, 3.144], [10.758, 8.937, 8.773], [6.666, 10.542, 9.611], [5.8, 5.1, 12.261], [5.743, 0.797, 12.195], [3.539, 11.191, 6.879], [13.595, 2.297, 3.079], [14.181, 10.072, 9.682], [12.197, 13.68, 11.668], [6.363, 11.55, 1.036], [3.393, 1.989, 3.654], [13.122, 10.807, 14.004], [7.435, 12.963, 12.358], [2.259, 7.262, 11.359], [1.805, 7.927, 7.275], [7.64, 1.238, 6.361], [10.702, 7.536, 1.122], [6.116, 2.979, 0.828], [14.237, 5.627, 9.653], [4.37, 3.404, 6.673], [13.101, 14.195, 8.433], [5.695, 9.015, 5.066]]}}, "structure_relaxed_by_dft": {"cubic_cell_side_angstrom": 15.061, "positions_angstrom": {"Sb": [[1.192, 9.956, 12.128], [5.157, 0.299, 2.89], [9.602, 6.726, 13.739], [7.68, 9.444, 14.602], [6.86, 1.113, 9.455], [8.214, 14.301, 14.93], [11.758, 1.651, 0.545], [1.232, 12.622, 7.948], [4.522, 11.757, 13.638], [4.085, 2.934, 12.69], [3.96, 4.731, 2.532], [14.026, 14.814, 5.68], [7.916, 7.401, 3.425], [5.736, 3.86, 9.272], [8.474, 2.947, 13.072], [0.803, 1.997, 2.016], [0.954, 9.976, 4.28], [8.107, 8.558, 8.366], [10.433, 0.218, 7.769], [14.835, 1.639, 9.487], [7.428, 12.739, 7.658], [1.327, 12.818, 1.179], [4.151, 7.319, 13.682], [12.437, 11.579, 3.337], [10.113, 5.443, 9.357], [12.195, 11.024, 11.552], [0.196, 2.905, 12.889], [4.352, 9.573, 2.354], [11.111, 11.355, 7.187], [8.014, 4.135, 1.545], [4.294, 6.703, 6.06], [3.87, 9.378, 9.154], [10.697, 12.737, 14.99], [9.948, 3.783, 5.655], [0.634, 6.361, 0.464], [13.035, 8.072, 14.356], [4.69, 0.258, 6.3], [12.89, 5.723, 7.242], [7.653, 14.577, 3.771], [0.164, 13.899, 12.722], [1.476, 5.116, 8.235], [12.202, 4.895, 2.187]], "Se": [[5.897, 9.025, 12.675], [9.964, 0.777, 13.513], [9.041, 10.926, 12.787], [13.195, 2.352, 11.396], [2.817, 11.864, 3.124], [14.69, 0.838, 14.419], [11.485, 7.812, 12.276], [4.887, 14.548, 8.811], [13.97, 4.648, 14.36], [1.449, 0.271, 10.987], [0.992, 14.679, 3.047], [10.172, 11.263, 2.045], [12.145, 14.325, 1.467], [11.68, 3.228, 7.558], [14.429, 6.14, 2.714], [8.588, 5.399, 7.236], [14.369, 10.1, 2.236], [14.605, 12.225, 5.879], [11.311, 5.79, 4.503], [5.268, 7.139, 8.448], [9.688, 13.111, 9.132], [2.531, 4.52, 0.372], [10.647, 4.376, 13.764], [8.271, 6.95, 10.512], [3.42, 3.094, 10.203], [2.952, 11.609, 11.2], [7.333, 4.884, 3.986], [8.777, 11.121, 6.068]], "Te": [[6.095, 7.204, 1.225], [2.705, 9.901, 14.999], [15.034, 4.411, 5.946], [1.895, 0.145, 6.902], [5.635, 12.912, 4.946], [14.047, 8.549, 6.141], [11.188, 14.231, 5.257], [11.578, 9.403, 4.975], [3.293, 14.176, 14.698], [9.575, 1.98, 2.449], [9.476, 2.843, 10.395], [2.346, 7.609, 3.163], [10.829, 9.169, 8.972], [6.619, 10.712, 9.627], [5.832, 5.133, 12.526], [6.079, 0.926, 12.229], [3.432, 11.144, 6.858], [13.264, 2.309, 3.187], [14.401, 10.082, 9.97], [12.534, 13.868, 11.813], [6.522, 11.595, 0.99], [2.496, 2.894, 4.139], [13.387, 10.849, 14.15], [7.574, 13.015, 12.475], [2.334, 7.372, 11.473], [1.812, 7.826, 7.342], [7.95, 1.003, 6.405], [10.874, 7.7, 1.101], [5.613, 2.637, 1.127], [14.272, 5.799, 9.746], [4.725, 3.698, 6.655], [13.439, 14.415, 8.532], [6.207, 8.83, 5.116]]}}, "run_times": ["melt and quench on a learned NEP in LAMMPS, and an anneal on PET-MAD-S 1.6, 6 runs (97 to 103 atoms): 929 to 1,324 s each on 4 vCPUs (AMD EPYC).", "r²SCAN+rVV10 relaxation in VASP, 5 runs (97 to 103 atoms): 851 to 2,120 s each on 16 vCPUs (AMD EPYC, Intel Xeon).", "r²SCAN response to a field in VASP, with no result: 8,933 s on 16 vCPUs (AMD EPYC).", "r²SCAN+rVV10 elastic constants in VASP, 5 runs (97 to 103 atoms): 1,105 to 1,609 s each on 16 vCPUs (AMD EPYC).", "HSE06 levels in VASP, 4 runs (97 to 103 atoms): 206 to 473 s each on 16 vCPUs (AMD EPYC).", "r²SCAN optical spectrum in VASP, 4 runs (97 to 103 atoms): 622 to 1,466 s each on 16 vCPUs (AMD EPYC).", "r²SCAN response to a field in VASP, 3 runs (97 to 103 atoms): 1,177 to 12,314 s each on 16 vCPUs (AMD EPYC, Intel Xeon).", "r²SCAN+rVV10 force constants in VASP (97 atoms): 454 s on 16 vCPUs (Intel Xeon)."]}